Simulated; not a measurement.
{"formula": "TiCoGa", "space_group": "R3m", "property": "orbital make-up of the electronic states", "method": {"name": "r²SCAN, with Löwdin's projections of the states", "program": "our DFT code", "known_error": "In our tests on 61 crystals, our DFT code and VASP agreed within 0.05 eV on a centre and 1 point on a share nine times in ten, but another choice of orbitals often changes a share by 10 to 60% of itself, and typically moves a centre by 0.1 eV, or by 0.3 for an early metal's d and 0.7 for a metal's p."}, "notes": ["Our DFT code projects the states on free atoms' orbitals, made orthogonal by Löwdin's method, and our own script averages over energy, so counts and shares are approximate.", "A shell's centre is the mean energy of the middle 80% of its filled states, over all its element's atoms, and its marks are the means around their 10% and 90% points. Its count includes its share of the bonds, so a formally empty shell has one too.", "Energies are from the Fermi level, and states are counted down to −12 eV, or −17 for Ti 3d, Ga 4s and Ga 4p. A shell may have gaps between its marks, so its centre is a mean and needn't be a level. Weight in a distant band can pull a mark far out, and the centre too.", "Densities of states are of both spins, and are converged to about 5%, except beside narrow peaks and in dips. Those at the Fermi level are averaged over about 0.1 eV, so beside a steep edge they take in its tail.", "The rest of the states lies in shells that aren't named, such as most elements' outer s, or in no orbital, as between the atoms. Most metals' empty p shells aren't projected on, so their neighbours' counts and shares take in part of that weight.", "The remaining notes are on the crystal's structure and ground state.", "r²SCAN puts the magnetic metals Cr, Fe and Co too low in energy beside many of their compounds, so one that has been made can seem unstable, most of all where that element is among its competing phases."], "caution": "The crystal's structure or ground state is in some doubt; see the notes after the results.", "values": {"filled_shells": {"Ti 3d": {"electrons_per_atom": 2.9, "centre_eV": -1.99, "lower_mark_eV": -4.8, "upper_mark_eV": -0.6}, "Co 3d": {"electrons_per_atom": 7.9, "centre_eV": -2.19, "lower_mark_eV": -3.5, "upper_mark_eV": -1.0}, "Ga 4s": {"electrons_per_atom": 1.2, "centre_eV": -7.02, "lower_mark_eV": -8.9, "upper_mark_eV": -3.1}, "Ga 4p": {"electrons_per_atom": 2.6, "centre_eV": -3.04, "lower_mark_eV": -6.2, "upper_mark_eV": -0.8}}, "states_at_the_fermi_level_per_eV_per_atom": 0.36, "mean_states_per_eV_per_atom_in_ranges_from_the_fermi_level": {"−1.5 to 0 eV": 0.84, "−0.3 to 0 eV": 0.25, "0 to 0.3 eV": 0.56, "0 to 1.5 eV": 0.75}, "shares_at_the_fermi_level_percent": {"Ti 3d": 41, "Co 3d": 38, "Ga 4p": 15, "Ga 4s": 1, "the rest": 4}, "states_at_the_fermi_level_per_eV_per_atom_of_its_element": {"Ti 3d": 0.45, "Co 3d": 0.42, "Ga 4s": 0.009, "Ga 4p": 0.17}}, "structure": {"cell": {"a": 4.081, "c": 17.562}, "sites": [["Ti", "3a", 0, 0, 0], ["Ti", "3a", 0, 0, 0.1699], ["Co", "3a", 0, 0, 0.3121], ["Co", "3a", 0, 0, 0.4465], ["Ga", "3a", 0, 0, 0.5846], ["Ga", "3a", 0, 0, 0.7483]], "relaxed_in": "r²SCAN", "starting_structure": "a calculated one from the Alexandria database"}, "ground_state": {"method": "r²SCAN", "program": "our DFT code", "energy_above_hull_meV_per_atom": 91, "magnetic_order": "antiferromagnetic"}, "notes_on_the_results": {"notes": ["Within 1.5 eV of the Fermi level the density of states, per eV and atom and averaged over about 0.1 eV, is highest (1.61) at the lower end of that range. Within 1.5 eV of the Fermi level it is lowest (0.21) at −0.25 eV.", "The remaining notes are on the crystal's structure and ground state.", "Another structure of this formula, one built by analogy with a form of TiNiGa, in space group P-62m, lies 44 meV per atom below the crystal.", "DFT often gives a metal weak moments that the real one lacks, so this one's may not be real.", "In its magnetic order, a distortion strains the crystal by up to 0.3% and shifts atoms by up to 0.02 Å, which is averaged out in the structure that is given."]}, "run_times": {"this_property": ["Our DFT code, r²SCAN single point with density of states (12 atoms, 324 k-points, 1,760-point k-mesh for the density of states, spin-polarised): 3.9 min on 16 vCPUs (Intel Xeon)."]}}